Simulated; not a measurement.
{"formula": "NiPdRhS4", "space_group": "Imma", "property": "optical response and colour of a metal", "method": {"name": "r²SCAN", "program": "dft", "known_error": "In our tests on 21 metals, its reflectance near 633 nm missed the measured one by 4 percentage points in the median, but by 19 to 28 in copper, TiN and AuAl₂, and in an earlier test by 38 in VN."}, "notes": ["The spectrum is that of independent particles, without local fields or spin–orbit coupling. The free electrons' damping isn't calculated, but taken as 0.1 eV. The transitions between bands are smeared by 0.1 eV, and their lifetimes, which would smooth peaks and dips, are left out.", "A reflectance is a flat surface's at normal incidence, and the colour is that of its mirror reflection in daylight. They and ε are means over polarisations. The film is free-standing and has that mean ε, and the sunlight is AM1.5G. The sphere is far smaller than the wavelength, and a value for a range is a mean over photon energy. The dip is the lowest clear local minimum from 390 to 750 nm, and its place is only rough.", "The lowest plasmon is taken as the first energy at which ε₁ rises through zero with an ε₂ under 2, or under 5 if that zero is sharp. The strongest peak of energy loss can lie far higher. Over 8 eV ε₁ often grazes zero, so the plasmon can be many eV wide, and another zero could have counted. Its energy hasn't been tested against measurement."], "values": {"unscreened_plasma_energy_of_free_electrons_eV": 2.81, "least_unscreened_plasma_energy_over_polarisations_eV": 2.47, "polarisation_of_plasmon_and_onset": "along b", "lowest_plasmon_eV": 21.12, "interband_onset_eV": null, "reflectance_percent": {"450 nm": 47, "550 nm": 44, "633 nm": 46, "650 nm": 46}, "permittivity_at_633_nm": {"ε1": 4.5, "ε2": 16}, "dip_in_reflectance": {"wavelength_nm": 560, "reflectance_percent": 44}, "interband_ε2": {"0.5 eV": 46, "0.75 eV": 30, "1 eV": 24, "1.25 eV": 21, "1.5 eV": 17, "2 eV": 15, "3 eV": 14, "5 eV": 4.4}, "colour_CIELAB": {"L*": 73, "a*": 2, "b*": -2, "C*": 3}, "sunlight_absorbed_by_an_opaque_piece_percent": 50, "daylight_through_a_10_nm_film_percent": 30, "width_of_hyperbolic_range_eV": 0.0, "absorption_of_a_small_sphere_in_water_um2_per_um3": {"400 to 700 nm": 15, "700 to 1350 nm": 6.7}, "mean_interband_ε2_from_800_to_2500_nm": 26}, "structure": {"cell": {"a": 6.865, "b": 6.941, "c": 9.794}, "sites": [["Ni", "4c", 0.25, 0.25, 0.25], ["Pd", "4e", 0, 0.25, 0.6256], ["Rh", "4a", 0, 0, 0], ["S", "8h", 0, 0.0288, 0.2404], ["S", "8i", 0.229, 0.25, 0.0175]], "relaxed_in": "r²SCAN", "starting_structure": "a calculated one from the Alexandria database"}, "ground_state": {"method": "r²SCAN", "program": "dft", "energy_above_hull_meV_per_atom": 39, "magnetic_order": "none"}, "notes_on_the_results": {"notes": ["The free electrons' plasma energy is 2.81 eV (2.5 along a, 3.2 along b and 2.7 along c). The plasmon is given for light polarised along b, where the crystal conducts best. That polarisation's ε₁ first rises through zero at 1.05 eV, but with an ε₂ of 22 that is too damped to count as a plasmon. The lowest zero that is sharp, or has little loss, is the plasmon at 21.12 eV.", "For light polarised along b, the ε₂ of the transitions between bands is already over 1 at 0.3 eV, the lowest energy that is looked at, so no onset is given. A clear window, in which it stays under 1 just above the plasmon, is looked for only where the plasmon lies under 5 eV.", "The absorption of a small sphere of it in water has no strong, clear peak between 0.5 and 5 eV, but rises to 76 μm² per μm³ by 5 eV. The sphere's plasmon needs ε₁ near −3.5 and a small ε₂.", "From 4.67 eV to 5.55 eV, ε₁ is negative for one polarisation and positive for another, and that is the widest of several such stretches. But to count as hyperbolic it has to be larger in size than ε₂ in both, and no such range is 0.05 eV wide. Within that stretch it comes nearest at 5.04 eV, where ε is 1.1 + 4.1i along a, −1.1 + 4.8i along b and 0.08 + 4.2i along c."]}, "run_times": {"this_property": ["r²SCAN single point with independent-particle optics (14 atoms, 300 k-points, 150-point k-mesh for the optics, 178 bands, k·p interpolation between the k-points): 2.1 min on 4 vCPUs (AMD EPYC)."]}}